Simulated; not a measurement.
{"formula": "BaB2O4", "space_group": "Imma", "property": "orbital make-up of the electronic states", "method": {"name": "r²SCAN, with Löwdin's projections of the states", "program": "our DFT code", "known_error": "In our tests on 61 crystals, our DFT code and VASP agreed within 0.05 eV on a centre and 1 point on a share nine times in ten, but another choice of orbitals often changes a share by 10 to 60% of itself, and typically moves a centre by 0.1 eV, or by 0.3 for an early metal's d and 0.7 for a metal's p."}, "notes": ["Our DFT code projects the states on free atoms' orbitals, made orthogonal by Löwdin's method, and our own script averages over energy, so counts and shares are approximate.", "A shell's centre is the mean energy of the middle 80% of its filled states, over all its element's atoms, and its marks are the means around their 10% and 90% points. Its count includes its share of the bonds, so a formally empty shell has one too.", "What a shell has below the lowest energy that is counted, as in the 2s bands of N, O and F, is left out, so its count can be short.", "Energies are from the valence-band top, and states are counted down to −12 eV, or −17 for Ba 5p. A shell may have gaps between its marks, so its centre is a mean and needn't be a level. Weight in a distant band can pull a mark far out, and the centre too.", "The shares of the highest filled and the lowest empty state are means over any states that are degenerate with them. Those within 0.3 eV can differ, since a flatter band nearby can outweigh that state.", "The rest of the states lies in shells that aren't named, such as most elements' outer s, or in no orbital, as between the atoms. Most metals' empty p shells aren't projected on, so their neighbours' counts and shares take in part of that weight.", "The empty d shell of Ba is projected on for the shares, and not for the counts.", "The d shell of Ba is wide enough to take in part of the neighbours' states, so its weight in the filled states can be too high.", "These states are calculated without spin–orbit coupling, which would split Ba 5p.", "The remaining notes are on the crystal's structure and ground state.", "The gap in r²SCAN is typically 20 to 30% too narrow, by our tests."], "values": {"filled_shells": {"Ba 5p": {"electrons_per_atom": 5.9, "centre_eV": -10.6, "lower_mark_eV": -11.0, "upper_mark_eV": -9.0}, "B 2p": {"electrons_per_atom": 1.0, "centre_eV": -5.48, "lower_mark_eV": -8.2, "upper_mark_eV": -2.9}, "O 2p": {"electrons_per_atom": 5.0, "centre_eV": -3.06, "lower_mark_eV": -7.3, "upper_mark_eV": -0.7}}, "shares_within_0.3_eV_of_the_valence_band_top_percent": {"O 2p": 97, "Ba 5d": 1, "the rest": 1}, "shares_within_0.3_eV_of_the_conduction_band_bottom_percent": {"Ba 5d": 86, "O 2p": 6, "B 2p": 1, "the rest": 7}, "shares_of_the_highest_filled_state_percent": {"O 2p": 99, "the rest": 1}, "shares_of_the_lowest_empty_state_percent": {"Ba 5d": 85, "O 2p": 5, "the rest": 9}}, "structure": {"cell": {"a": 4.722, "b": 10.159, "c": 6.506}, "sites": [["Ba", "4e", 0, 0.25, 0.0349], ["B", "8h", 0, 0.0435, 0.642], ["O", "8g", 0.25, 0.5909, 0.25], ["O", "8h", 0, 0.096, 0.4192]], "relaxed_in": "r²SCAN", "starting_structure": "a calculated one from the Open Quantum Materials Database"}, "ground_state": {"method": "r²SCAN", "program": "our DFT code", "energy_above_hull_meV_per_atom": 35, "magnetic_order": "none"}, "notes_on_the_results": {"notes": ["The highest energy at which Ba 5p holds most of the states is −10.23 eV, and the next band begins 0.50 eV above that.", "The remaining notes are on the crystal's structure and ground state.", "The crystal's relaxation began in space group C2/c with 14 atoms in the primitive cell, and ended within 0.03 Å of the higher symmetry of space group Imma.", "The crystal lies 35 meV per atom above another structure of this formula, one from our own calculations in space group P2_1/c.", "Another structure of this formula, a measured one (COD 2015570) in space group R3c, lies 26 meV per atom below the crystal."]}, "run_times": {"this_property": ["Our DFT code, r²SCAN single point with density of states, 2 runs (14 atoms, 6×6×6 k-mesh, 13×13×13 k-mesh for the density of states): 14 to 17 s each on 16 vCPUs (AMD EPYC).", "Of these, the runs added for the analysis of the shells (methods run: r²SCAN) used 4.5 vCPU-minutes.", "Of these, the runs added for the analysis of the band edges (methods run: r²SCAN) used 3.7 vCPU-minutes.", "A calculation may also rest on runs that weren't added for it."]}}